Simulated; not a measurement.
{"formula": "La2RhBi4", "space_group": "P-4m2", "property": "surface energy and work function", "of": {"face": "(0 0 1)", "termination": "half a plane of Bi, with La at 2.66 Å beneath it as cut"}, "method": {"name": "r²SCAN+rVV10 on a slab", "program": "dft"}, "notes": ["The cut leaves half of one plane on each side, and a face that ends in a whole plane can have very different values.", "The cut breaks 18.7 La–Bi (3.53 Å) and 9.3 Bi–Bi (3.27 Å) bonds per nm², for the two new faces together.", "The slab is bare and stoichiometric. A learned potential (PET-OMat) chose its cut and starting positions, from which r²SCAN+rVV10 relaxed it.", "The values leave out spin–orbit coupling."], "caution": "Some of these results are doubtful; see the notes after them.", "structure": {"cell": {"a": 4.63, "c": 9.824}, "sites": [["La", "2g", 0, 0.5, 0.2291], ["Rh", "1a", 0, 0, 0], ["Bi", "1c", 0.5, 0.5, 0.5], ["Bi", "1d", 0, 0, 0.5], ["Bi", "2g", 0, 0.5, 0.8638]], "relaxed_in": "r²SCAN+rVV10", "starting_structure": "a calculated one, made by putting other elements into a structure from the Materials Project or the Crystallography Open Database and relaxing it with the learned potential PET-OMat", "slab": {"atoms": 28, "thickness_A": 19.6, "surface_cell": {"a": 6.55, "b": 6.55, "gamma": 90.0}}}, "values": {"surface_energy_J_per_m2": null, "work_function_eV": null}, "ground_state": {"method": "r²SCAN+rVV10", "program": "dft", "energy_above_hull_meV_per_atom": 80, "magnetic_order": "none"}, "notes_on_the_results": {"notes": ["More than 3.5 Å below the face, neighbouring atoms move 0.6 Å against each other as the slab relaxes, so it may no longer be a piece of this crystal. So its figures are unreliable, and none is given as a value."], "on_the_method": {"known_error": "None applies, since it gives no value."}}, "run_times": {"this_property": ["The learned potential PET-OMat, first guess at the structure, which DFT may not use (7 atoms): 12 s on 4 vCPUs (AMD EPYC).", "The learned potential PET-OMat, screening and relaxations of candidate slabs, 3 runs (at most 112 atoms): from 66 s (1 face) to 5.1 min (12 faces) on 16 vCPUs, summing to 7.3 min.", "r²SCAN+rVV10 relaxation in a fixed cell, 6 runs (cell with vacuum): from 22 s (14 atoms, 64 k-points, 5 steps) to 9.7 min (56 atoms, 16 k-points, 7 steps) on 16 vCPUs, summing to 22 min.", "r²SCAN+rVV10 single point, 12 runs: from 8 s (7 atoms, 1,008 k-points) to 3.0 min (28 atoms, 81 k-points, cell with vacuum) on 16 vCPUs, summing to 14 min.", "Together these used 12 vCPU-hours.", "These runs were for 6 cuts of its faces together."]}}